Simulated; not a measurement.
{"formula": "Ca5Cu2Rh2O12", "space_group": "P1", "property": "magnetic ground state among collinear orders", "method": {"name": "r²SCAN+U (U = 3 eV on Cu)", "program": "dft", "known_error": "It can choose the wrong order, or give one to a crystal that really has none, and on three antiferromagnets of divalent Cu in our tests, r²SCAN with a U made the strongest coupling 1.3 to 1.9 times the measured one. Its competing phases and elements may have used any of our builds. Put on one zero, their energies agreed within 0.13 meV per atom in nine of ten, but about one magnetic run in fifty ended in another state."}, "notes": ["The moments are spins alone, and a site's is that within a sphere whose radius is about 0.4 of its atom's shortest bond. That holds only a third to three quarters of a 4d or 5d ion's spin.", "A label such as Cu1 counts that element's sites, in the structure's order.", "Where Cu is beyond divalent, the gap and the moments can be false: r²SCAN with a U gave both to LaCuO₃, whose films are paramagnetic metals (Wang et al., arXiv:2504.07369, 2025)."], "caution": "Some of these results are doubtful; see the notes after them.", "structure": {"cell": {"a": 6.462, "b": 6.407, "c": 6.4, "alpha": 92.33, "beta": 91.01, "gamma": 91.82}, "sites": [["Ca", "1a", 0, 0, 0], ["Ca", "1a", 0.1144, 0.8702, 0.4982], ["Ca", "1a", 0.4845, 0.2106, 0.784], ["Ca", "1a", 0.616, 0.7055, 0.6441], ["Ca", "1a", 0.8544, 0.489, 0.1319], ["Cu", "1a", 0.4757, 0.7643, 0.2119], ["Cu", "1a", 1.0017, 0.4121, 0.5636], ["Rh", "1a", 0.2346, 0.6011, 0.8873], ["Rh", "1a", 0.727, 0.0977, 0.3839], ["O", "1a", 0.0187, 0.1893, 0.3494], ["O", "1a", 0.1552, 0.3265, 0.9445], ["O", "1a", 0.1771, 0.7189, 0.174], ["O", "1a", 0.2892, 0.5079, 0.6005], ["O", "1a", 0.301, 0.8897, 0.8184], ["O", "1a", 0.4487, 0.9796, 0.4344], ["O", "1a", 0.528, 0.5685, 0.9742], ["O", "1a", 0.6816, 0.1612, 0.1011], ["O", "1a", 0.709, 0.3885, 0.4935], ["O", "1a", 0.7704, 0.7996, 0.2939], ["O", "1a", 0.8014, 0.029, 0.67], ["O", "1a", 0.9489, 0.6418, 0.7835]], "relaxed_in": "r²SCAN+U (U = 3 eV on Cu)", "starting_structure": "a calculated one from the Materials Project"}, "values": {"magnetic_order": "ferrimagnetic", "kind_of_order_is_decided_in_this_method": true, "net_moment_μB_per_formula_unit": 0.0, "site_moments_μB": {"Cu1": 0.64, "Cu2": -0.62, "Rh1": 0.83, "Rh2": -0.85, "O1": -0.11, "O2": 0.31, "O3": 0.12, "O5": 0.14, "O7": 0.12, "O8": -0.29, "O9": -0.14, "O10": 0.06, "O11": -0.14, "O12": -0.06}, "list_of_orders": [{"order": "the ground state's order (spins opposed in none of the Cu1–Rh1 pairs at 2.73 Å, all of the Cu2–Rh1 pairs at 2.75 Å, none of the Cu2–Rh2 pairs at 2.83 Å, all of the Cu1–Cu2 pairs at 4.47 Å and all at 4.74 Å)", "energy_meV_per_magnetic_atom": -6.8}, {"order": "spins opposed in none of the Cu1–Rh1 pairs at 2.73 Å, all of the Cu2–Rh1 pairs at 2.75 Å, all of the Cu2–Rh2 pairs at 2.83 Å, all of the Cu1–Cu2 pairs at 4.47 Å and none at 4.74 Å", "energy_meV_per_magnetic_atom": -5.2}, {"order": "spins opposed in none of the Cu1–Rh1 pairs at 2.73 Å, all of the Cu2–Rh1 pairs at 2.75 Å, none of the Cu2–Rh2 pairs at 2.83 Å, all of the Cu1–Cu2 pairs at 4.47 Å and none at 4.74 Å", "energy_meV_per_magnetic_atom": -4.9}, {"order": "spins opposed in all of the Cu1–Rh1 pairs at 2.73 Å, all of the Cu2–Rh1 pairs at 2.75 Å, none of the Cu2–Rh2 pairs at 2.83 Å, all of the Cu1–Cu2 pairs at 4.47 Å and none at 4.74 Å", "energy_meV_per_magnetic_atom": -3.3}, {"order": "Cu opposed to Rh (spins opposed in all of the Cu1–Rh1 pairs at 2.73 Å, all of the Cu2–Rh1 pairs at 2.75 Å, all of the Cu2–Rh2 pairs at 2.83 Å, none of the Cu1–Cu2 pairs at 4.47 Å and none at 4.74 Å)", "energy_meV_per_magnetic_atom": 0}]}, "ground_state": {"method": "r²SCAN+U", "program": "dft", "energy_above_hull_meV_per_atom": 82}, "notes_on_the_results": {"notes": ["By their coarse meshes of k-points, the list's energies can be several meV off.", "Its opposed Cu and Rh moments are equal, as in an antiferromagnet, and it counts as ferrimagnetic only because no symmetry relates their sites. Spins are parallel out to 2.73 Å, and opposed in all of the Cu2–Rh1 pairs at 2.76 Å and in all of the Cu1–Rh2 pairs at 2.82 Å.", "This is the lowest state found from 35 collinear starts. The list's distances and energies, per Cu or Rh atom, are from rougher runs with fewer k-points, on the structure relaxed from parallel spins. With the two compared states relaxed and with the full k-points, this state lies 7.5 meV per Cu or Rh atom below the state that parallel spins led to. Some spins of a parallel start turned over by themselves, so there is no relaxed parallel state to compare with. The list leaves out further states, from −4.2 up.", "The electrons with a U may settle in several states, and this is the lowest that a search found in this cell.", "The crystal has moments on Rh, which has no U, and in our tests on such compounds the gap in r²SCAN+U was typically a third of HSE06's.", "The ground state leaves out spin–orbit coupling, which is strong on Rh, and can change or remove the moments, and with them the order and any gap."]}}